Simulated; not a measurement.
{"title": "Infrared bands before and after a step. Ge₂H₆(g) → GeH₃* + GeH₃*, at the two atoms of one dimer (bare Si and bare Sn) on otherwise H-covered Si(001)-2×1", "sort": "dissociative adsorption", "process": "epitaxy on Si from the vapour, or its doping, pretreatment or contamination", "equation": "Ge₂H₆(g) → GeH₃* + GeH₃*", "surface": "H-covered Si(001)-2×1: rows of dimers, eight to a cell. Each dangling bond bears H, except at the reacting site. The site is the two atoms of one dimer (Si and Sn), which are bare. What it costs to uncover a site isn't counted. In the equation, * marks a group on the surface.", "molecules": ["digermane"], "series": [{"series": "dissociative adsorption, as the site's atoms change (reaction: Ge₂H₆(g) → GeH₃* + GeH₃*; crystal: Si; face: (001)-2×1; cover of the other sites: H; site: the two atoms of one dimer)", "what_changes": "the site's atoms", "here": "at the two atoms of one dimer (bare Si and bare Sn)"}, {"series": "dissociative adsorption, as the reaction changes (crystal: Si; face: (001)-2×1; cover of the other sites: H; at the two atoms of one dimer (bare Si and bare Sn))", "what_changes": "the reaction", "here": "Ge₂H₆(g) → GeH₃* + GeH₃*"}], "method": {"structures": "The slab has 7 atomic layers, and was built at the bulk's r²SCAN+rVV10 lattice constants. Its lowest two layers are held, as is the underside's ending of H. The top's reconstruction and cover were chosen, and weren't tested against others. A learned potential (or in a few steps a rule) proposed the step's product, and r²SCAN+rVV10 in our DFT code relaxed it and the surface before the step. Lower forms may exist. The periodic cell is 15.37 by 15.37 Å at 90°, with about 10 Å of vacuum along z. For this record each method relaxed all but the 64 held atoms again, in that same cell, by our quasi-Newton optimiser on VASP's forces, to 0.015 eV/Å unless a doubt says otherwise.", "dft": "Plane-wave PAW DFT in VASP 6.6.1, with a cutoff of 520 eV, the single k-point (0.25, 0.25), Gaussian smearing of 0.02 eV, a dipole correction, and no spin unless a note says so. A value is r²SCAN+rVV10's unless it names another method.", "vibrations": "Each method's force constants are from central differences of its forces, at ±0.03 Å, or ±0.015 Å for an H on C, N, O, F or another H. Only the atoms whose positions are listed move: the added and the reacting groups, some other groups whose bond to H the step stretches, shortens or turns, and some of the atoms that hold them. The others are held in place, and atoms that a translation of the slab relates share their constants.", "bands": "A band gathers nearby modes with one assignment, and gives their summed intensity and their mean wavenumber, weighted by the intensities of r²SCAN+rVV10's modes. Another method's modes, and those with every moving H replaced by D, are matched by overlap, and left out where that is poor. Modes under 300 cm⁻¹ aren't given, nor the slab's own, nor most that are dark because like groups move out of phase. A band's coupling is the kinetic energy that the held neighbours would have as free masses, as a share of its own. It's stated from 4%, where the band is less sure, and the band is left out from 8%, or from 30% for a ligand's own motion. Some that are given still lie among the slab's own phonons, and would mix with them.", "assignments": "Our code makes the assignments, by each bond's share of the potential energy and the bends' kinetic energies. Shares are rough for bends, and for bonds in a ring or a bridge, so a name with a share under half is unsure too. “On” lists a group's bonded neighbours, and a dash says nothing of a bond's order. Symmetric and antisymmetric compare a bridge's bonds to like atoms, and otherwise the like bonds of the atom that is named first. A force constant is the Cartesian one between the bond's two atoms, along the bond, and not a valence one.", "intensities": "An intensity is the usual double-harmonic one, per mole of cells, for only the named directions of the field. The normal one is from the slope of the whole cell's dipole, so it includes the slab's screening, and is that for a field in the vacuum. That slope is found from the forces in fields of ±0.1 V/Å. The in-plane one sums both directions, from PBEsol's Born charges by perturbation theory, with no dipole correction. These are rough on so few k-points, and what their sum misses zero by is taken off the slab's own heavy atoms. ", "anharmonicity": "“With anharmonicity” is an estimate for stretches of H, which takes each bond as a Morse oscillator whose exponent is from DFT's forces at ±0.06 Å, with one exponent for all of a carbon's H. It's rough for hydrogen-bonded groups."}, "known_errors": ["Against 31 measured bands of groups on semiconductors, r²SCAN+rVV10's wavenumbers (with anharmonicity for stretches of H, and otherwise harmonic) are a median 0.6% off, or 12 cm⁻¹, with 12 too high. 30 are within 6%, and the worst is 7% off. Of 23 differences of 20 cm⁻¹ or more between like bands, 23 have the right sign, and their median error is 30%. That passed our marks, which were a median of 2.5%, nine in ten within 6%, four signs in five, and differences to 50%.", "Intensities weren't checked on surfaces. In 21 measured bands of 8 small gases, r²SCAN+rVV10's are a median 18% off, and lie between 0.7 and 1.6 times the measured ones, which are themselves unsure by 10 to 20%.", "On 10 structures, letting one more shell of atoms move moved the bands above 1200 cm⁻¹ by a median of under 0.1% (at most 0.9%), and moved or split the lower ones by a median 0.7% (at most 7.4%). The former's intensities of over 10 km/mol changed by a median of under 1% (at most 87%).", "On 10 structures, a cutoff of 800 eV with finer grids (or on a metal a finer k-mesh and semicore shells) moved the bands above 1200 cm⁻¹ by a median 0.4% (at most 0.9%), and moved or split the lower ones by a median 0.2% (at most 2.1%). The former's intensities of over 10 km/mol changed by a median 3% (at most 25%).", "Wavenumbers are unscaled, and are for this one structure at rest, with its periodic images moving in phase. Overtones, Fermi resonances, line widths, temperature, other conformers and sites, and coupling to groups that are held are all left out."], "after_the_step": {"moving_atoms": "SnGe₂SiH₆", "modes_given": "17 of 30", "bands": [{"assignment": "antisymmetric Ge–H stretch of GeH₃ on Sn", "at": "Ge160", "modes": 2, "harmonic_per_cm": {"r²SCAN+rVV10": 2147, "rev-vdW-DF2": 2070, "PBEsol": 2093}, "with_anharmonicity_per_cm": 2070, "harmonic_with_D_per_cm": 1531, "normal_intensity_km_per_mol": {"r²SCAN+rVV10": 11, "rev-vdW-DF2": 12, "PBEsol": 12}, "in_plane_intensity_km_per_mol": {"PBEsol": 210}, "bond_Å": {"r²SCAN+rVV10": 1.529, "rev-vdW-DF2": 1.541, "PBEsol": 1.535}, "force_constant_eV_per_Å2": 15.8}, {"assignment": "antisymmetric Ge–H stretch of GeH₃ on Si", "at": "Ge159", "modes": 2, "harmonic_per_cm": {"r²SCAN+rVV10": 2131, "rev-vdW-DF2": 2056, "PBEsol": 2080}, "with_anharmonicity_per_cm": 2054, "harmonic_with_D_per_cm": 1519, "normal_intensity_km_per_mol": {"r²SCAN+rVV10": 17, "rev-vdW-DF2": 15, "PBEsol": 8.7}, "in_plane_intensity_km_per_mol": {"PBEsol": 290}, "bond_Å": {"r²SCAN+rVV10": 1.531, "rev-vdW-DF2": 1.543, "PBEsol": 1.537}, "force_constant_eV_per_Å2": 15.6}, {"assignment": "symmetric Ge–H stretch of GeH₃ on Sn", "at": "Ge160", "modes": 1, "harmonic_per_cm": {"r²SCAN+rVV10": 2123, "rev-vdW-DF2": 2041, "PBEsol": 2064}, "with_anharmonicity_per_cm": 2046, "harmonic_with_D_per_cm": 1505, "normal_intensity_km_per_mol": {"r²SCAN+rVV10": 38, "rev-vdW-DF2": 40, "PBEsol": 33}, "in_plane_intensity_km_per_mol": {"PBEsol": 34}, "bond_Å": {"r²SCAN+rVV10": 1.529, "rev-vdW-DF2": 1.541, "PBEsol": 1.535}, "force_constant_eV_per_Å2": 15.8}, {"assignment": "symmetric Ge–H stretch of GeH₃ on Si", "at": "Ge159", "modes": 1, "harmonic_per_cm": {"r²SCAN+rVV10": 2113, "rev-vdW-DF2": 2032, "PBEsol": 2058}, "with_anharmonicity_per_cm": 2035, "harmonic_with_D_per_cm": 1497, "normal_intensity_km_per_mol": {"r²SCAN+rVV10": 22, "rev-vdW-DF2": 18, "PBEsol": 20}, "in_plane_intensity_km_per_mol": {"PBEsol": 73}, "bond_Å": {"r²SCAN+rVV10": 1.531, "rev-vdW-DF2": 1.543, "PBEsol": 1.537}, "force_constant_eV_per_Å2": 15.6}, {"assignment": "antisymmetric deformation of GeH₃ on Sn", "at": "Ge160", "share_percent": 70, "mixed_with": "antisymmetric deformation of GeH₃ on Si (29%)", "modes": 2, "harmonic_per_cm": {"r²SCAN+rVV10": 877, "rev-vdW-DF2": 848, "PBEsol": 843}, "harmonic_with_D_per_cm": 624, "normal_intensity_km_per_mol": {"r²SCAN+rVV10": 5.6, "rev-vdW-DF2": 3.8, "PBEsol": 2.1}, "in_plane_intensity_km_per_mol": {"PBEsol": 130}}, {"assignment": "antisymmetric deformation of GeH₃ on Si", "at": "Ge159", "share_percent": 70, "mixed_with": "antisymmetric deformation of GeH₃ on Sn (29%)", "modes": 2, "harmonic_per_cm": {"r²SCAN+rVV10": 876, "rev-vdW-DF2": 847, "PBEsol": 840}, "range_per_cm": [873, 878], "harmonic_with_D_per_cm": 622, "normal_intensity_km_per_mol": {"r²SCAN+rVV10": 1.2, "rev-vdW-DF2": 3.1, "PBEsol": 3.4}, "in_plane_intensity_km_per_mol": {"PBEsol": 63}}, {"assignment": "umbrella of GeH₃ on Si", "at": "Ge159", "modes": 1, "harmonic_per_cm": {"r²SCAN+rVV10": 782, "rev-vdW-DF2": 756, "PBEsol": 743}, "harmonic_with_D_per_cm": 560, "normal_intensity_km_per_mol": {"r²SCAN+rVV10": 120, "rev-vdW-DF2": 110, "PBEsol": 110}, "in_plane_intensity_km_per_mol": {"PBEsol": 110}}, {"assignment": "umbrella of GeH₃ on Sn", "at": "Ge160", "modes": 1, "harmonic_per_cm": {"r²SCAN+rVV10": 755, "rev-vdW-DF2": 726, "PBEsol": 716}, "harmonic_with_D_per_cm": 542, "normal_intensity_km_per_mol": {"r²SCAN+rVV10": 68, "rev-vdW-DF2": 73, "PBEsol": 60}, "in_plane_intensity_km_per_mol": {"PBEsol": 260}}, {"assignment": "rock of GeH₃ on Si", "at": "Ge159", "mixed_with": "motion of the slab's own bonds (16%)", "modes": 2, "harmonic_per_cm": {"r²SCAN+rVV10": 469, "rev-vdW-DF2": 455, "PBEsol": 450}, "range_per_cm": [468, 474], "harmonic_with_D_per_cm": 373, "normal_intensity_km_per_mol": {"r²SCAN+rVV10": 1.5, "rev-vdW-DF2": 1.5, "PBEsol": 1.2}, "in_plane_intensity_km_per_mol": {"PBEsol": 6.6}}, {"assignment": "rock of GeH₃ on Sn", "at": "Ge160", "share_percent": 77, "modes": 2, "harmonic_per_cm": {"r²SCAN+rVV10": 430, "rev-vdW-DF2": 415, "PBEsol": 417}, "harmonic_with_D_per_cm": 312, "normal_intensity_km_per_mol": {"r²SCAN+rVV10": 0.1, "rev-vdW-DF2": 0.2, "PBEsol": 0.2}, "in_plane_intensity_km_per_mol": {"PBEsol": 23}}, {"assignment": "Si–Ge stretch of GeH₃ on Si", "at": "Ge159", "share_percent": 54, "mixed_with": "motion of the slab's own bonds (40%)", "coupling_percent": 5, "modes": 1, "harmonic_per_cm": {"r²SCAN+rVV10": 412, "rev-vdW-DF2": 397, "PBEsol": 402}, "harmonic_with_D_per_cm": 415, "normal_intensity_km_per_mol": {"r²SCAN+rVV10": 0.1, "rev-vdW-DF2": 0.0, "PBEsol": 0.0}, "in_plane_intensity_km_per_mol": {"PBEsol": 1.6}, "bond_Å": {"r²SCAN+rVV10": 2.378, "rev-vdW-DF2": 2.397, "PBEsol": 2.382}, "force_constant_eV_per_Å2": 8.5}], "agreement": "rev-vdW-DF2's wavenumbers lie a mean 3.5% below r²SCAN+rVV10's, and it agrees on the order of 9 of 9 pairs of bands 20 to 200 cm⁻¹ apart. PBEsol's wavenumbers lie a mean 3.4% below r²SCAN+rVV10's, and it agrees on the order of 9 of 9 pairs of bands 20 to 200 cm⁻¹ apart.", "positions_Å": "Si11 8.21 7.69 13.78; Sn12 10.83 7.68 13.99; Ge159 7.04 7.67 15.86; Ge160 11.76 7.58 16.41; H161 10.98 6.55 17.22; H162 13.23 7.16 16.38; H163 11.65 8.94 17.10; H164 6.18 8.93 15.99; H165 6.13 6.45 15.95; H166 8.01 7.64 17.04"}, "difference_spectrum": {"about": "r²SCAN+rVV10's harmonic spectrum of the moving groups alone, after the step less before, for a field along the normal, with Gaussian lines 20 cm⁻¹ wide at half height. These are its largest peaks above 950 cm⁻¹ that come from the bands given, each as the km/mol of one line of the same height. A band that only shifts makes a loss beside a gain, though one of the two can be too low or too weak to be listed. Gases aren't included. Nor are any groups that were held, whose intensities can change by as much or more, as an adsorbate screens or turns them.", "peaks": [{"per_cm": 2123, "gain": 61, "mostly": "symmetric Ge–H stretch of GeH₃ on Sn"}]}, "notes": ["No bands were calculated before the step, where the reacting site has only bare atoms."], "run_times": ["r²SCAN+rVV10 relaxation in VASP, after a rough warm-up in PBEsol (166 atoms): 2,248 s on 32 vCPUs (AMD EPYC).", "r²SCAN+rVV10 force constants and dipole derivatives by finite differences in VASP, after a rough warm-up in PBEsol, 3 runs (166 atoms): 8,759 to 20,548 s each on 32 vCPUs (AMD EPYC).", "r²SCAN+rVV10 forces in two fields along the normal in VASP, after a rough warm-up in PBEsol (166 atoms): 1,338 s on 32 vCPUs (AMD EPYC).", "rev-vdW-DF2 relaxation in VASP, after a rough warm-up in PBEsol (166 atoms): 1,783 s on 16 vCPUs (AMD EPYC).", "rev-vdW-DF2 force constants and dipole derivatives by finite differences in VASP, after a rough warm-up in PBEsol, 2 runs (166 atoms): 9,861 to 13,796 s each on 16 vCPUs (AMD EPYC).", "rev-vdW-DF2 forces in two fields along the normal in VASP, after a rough warm-up in PBEsol (166 atoms): 1,035 s on 16 vCPUs (AMD EPYC).", "PBEsol relaxation in VASP, after a rough warm-up in PBEsol (166 atoms): 766 s on 16 vCPUs (AMD EPYC).", "PBEsol force constants and dipole derivatives by finite differences in VASP, after a rough warm-up in PBEsol, 2 runs (166 atoms): 3,731 to 8,619 s each on 16 vCPUs (AMD EPYC).", "PBEsol Born charges by perturbation theory in VASP, after a rough warm-up in PBEsol (166 atoms): 5,256 s on 16 vCPUs (AMD EPYC).", "PBEsol forces in two fields along the normal in VASP, after a rough warm-up in PBEsol (166 atoms): 611 s on 16 vCPUs (AMD EPYC)."]}